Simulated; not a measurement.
{"formula": "La2PtCuSn4", "space_group": "Amm2", "property": "surface energy and work function", "of": {"face": "(1 1 3)", "terminations": ["Pt, with Sn at 0.48 Å beneath it as cut", "Cu, with Sn at 0.44 Å beneath it as cut"]}, "method": {"name": "r²SCAN on a slab", "program": "dft", "known_error": "In our r²SCAN tests, work functions were 0.2 eV too low on average and up to 0.7 (37 faces of 16 crystals), and five elements' mean surface energies within 21% of measurement; compounds' are untested."}, "notes": ["The surface stress is rough: in our test on one face of a metal, it went from 0.8 to 1.9 N/m with the mesh and the thickness.", "The slab's two sides differ, so its energy and stress are their means, and any pair of numbers is in the order of the terminations.", "The slab is bare and stoichiometric. A learned potential (PET-OMat) chose its cut and starting positions, from which r²SCAN relaxed it, with its middle held. A reconstruction may have been missed, and no other thickness was tried.", "The values leave out spin–orbit coupling."], "values": {"mean_surface_energy_J_per_m2": 0.74, "work_function_eV": [3.92, 3.82], "mean_tensile_surface_stress_averaged_over_directions_N_per_m": 1.1, "outer_atoms_move_out_from_slab_middle_A": [{"Pt": -0.71}, {"Cu": -0.5}]}, "structure": {"cell": {"a": 4.63, "b": 4.544, "c": 18.945}, "sites": [["La", "2a", 0, 0, 0], ["La", "2b", 0.5, 0, 0.2159], ["Pt", "2a", 0, 0, 0.7898], ["Cu", "2b", 0.5, 0, 0.435], ["Sn", "2a", 0, 0, 0.3638], ["Sn", "2a", 0, 0, 0.6525], ["Sn", "2b", 0.5, 0, 0.5676], ["Sn", "2b", 0.5, 0, 0.8621]], "relaxed_in": "r²SCAN", "starting_structure": "a calculated one from the Open Quantum Materials Database", "slab": {"atoms": 32, "thickness_A": 11.5, "surface_cell": {"a": 6.49, "b": 10.79, "gamma": 99.1}}}, "ground_state": {"method": "r²SCAN", "program": "dft", "energy_above_hull_meV_per_atom": 9, "magnetic_order": "none"}, "notes_on_the_results": {"notes": ["The cut breaks 14.5 La–Sn (3.44 to 3.67 Å), 4.3 Sn–Sn (2.82 to 3.24 Å), 2.9 Cu–Sn (2.66 to 2.68 Å), 2.9 La–Cu (3.47 Å), 2.9 La–Pt (3.53 Å) and 2.9 Pt–Sn (2.67 to 2.69 Å) bonds per nm², for the two new faces together.", "Another cut of this face gives 0.81 J/m², as the mean of its two sides."]}, "run_times": {"this_property": ["The learned potential PET-OMat, first guess at the structure, which DFT may not use (8 atoms): 13 s on 4 vCPUs (AMD EPYC).", "The learned potential PET-OMat, screening and relaxations of candidate slabs, 3 runs (at most 112 atoms): from 39 s (1 face) to 4.9 min (14 faces) on 16 vCPUs (AMD EPYC), summing to 6.3 min.", "r²SCAN relaxation in a fixed cell, 5 runs (cell with vacuum): from 23 s (16 atoms, 64 k-points, 5 steps) to 4.0 min (64 atoms, 12 k-points, 6 steps) on 16 vCPUs, summing to 9.1 min.", "r²SCAN single point, 10 runs: from 23 s (16 atoms, 144 k-points, cell with vacuum) to 4.0 min (64 atoms, 30 k-points, cell with vacuum) on 16 vCPUs, summing to 17 min.", "Together these used 8.6 vCPU-hours.", "These runs were for 5 cuts of its faces together."]}}